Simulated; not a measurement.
{"formula": "Ba8RhAg2", "space_group": "C2/m", "property": "orbital make-up of the electronic states", "method": {"name": "r²SCAN+rVV10, with Löwdin's projections of the states", "program": "our DFT code", "known_error": "In our tests on 61 crystals, our DFT code and VASP agreed within 0.05 eV on a centre and 1 point on a share nine times in ten, but another choice of orbitals often changes a share by 10 to 60% of itself, and typically moves a centre by 0.1 eV, or by 0.3 for an early metal's d and 0.7 for a metal's p."}, "notes": ["Our DFT code projects the states on free atoms' orbitals, made orthogonal by Löwdin's method, and our own script averages over energy, so counts and shares are approximate.", "A shell's centre is the mean energy of the middle 80% of its filled states, over all its element's atoms, and its marks are the means around their 10% and 90% points. Its count includes its share of the bonds, so a formally empty shell has one too.", "Energies are from the Fermi level, and states are counted down to −12 eV, or −17 for Ba 5p. A shell may have gaps between its marks, so its centre is a mean and needn't be a level. Weight in a distant band can pull a mark far out, and the centre too.", "Densities of states are of both spins, and are converged to about 5%, except beside narrow peaks and in dips. Those at the Fermi level are averaged over about 0.1 eV, so beside a steep edge they take in its tail.", "The rest of the states lies in shells that aren't named, such as most elements' outer s, or in no orbital, as between the atoms. Most metals' empty p shells aren't projected on, so their neighbours' counts and shares take in part of that weight.", "The empty d shell of Ba is projected on for the shares, and not for the counts.", "The d shell of Ba is wide enough to take in part of the neighbours' states, so its weight at the Fermi level can be too high.", "These states are calculated without spin–orbit coupling, which would split Ba 5p.", "The remaining notes are on the crystal's structure and ground state.", "r²SCAN+rVV10 can give a metal moments that are too large, or that the real one lacks, and can choose the wrong order."], "caution": "The crystal's structure or ground state is in some doubt; see the notes after the results.", "values": {"filled_shells": {"Ba 5p": {"electrons_per_atom": 6.0, "centre_eV": -14.45, "lower_mark_eV": -14.9, "upper_mark_eV": -14.2}, "Rh 4d": {"electrons_per_atom": 9.1, "centre_eV": -2.11, "lower_mark_eV": -2.3, "upper_mark_eV": -1.8}, "Ag 4d": {"electrons_per_atom": 9.9, "centre_eV": -4.97, "lower_mark_eV": -5.4, "upper_mark_eV": -4.6}}, "states_at_the_fermi_level_per_eV_per_atom": 0.7, "mean_states_per_eV_per_atom_in_ranges_from_the_fermi_level": {"−1.5 to 0 eV": 0.67, "−0.3 to 0 eV": 0.71, "0 to 0.3 eV": 0.93, "0 to 1.5 eV": 1.38}, "shares_at_the_fermi_level_percent": {"Ba 5d": 75, "Rh 4d": 1, "the rest": 23}, "states_at_the_fermi_level_per_eV_per_atom_of_its_element": {"Ba 5d": 0.72, "Rh 4d": 0.11, "Ag 4d": 0.019}}, "structure": {"cell": {"a": 15.204, "b": 8.357, "c": 8.573, "beta": 91.09}, "sites": [["Ba", "4i", 0.1953, 0, 0.8979], ["Ba", "4i", 0.2951, 0, 0.4079], ["Ba", "8j", 0.0381, 0.2469, 0.2402], ["Rh", "2a", 0, 0, 0], ["Ag", "4i", 0.0919, 0, 0.545]], "relaxed_in": "r²SCAN+rVV10", "starting_structure": "a calculated one from the Alexandria database"}, "ground_state": {"method": "r²SCAN+rVV10", "program": "our DFT code", "energy_above_hull_meV_per_atom": 43, "magnetic_order": "ferromagnetic", "kind_of_order_is_decided_in_this_method": false}, "notes_on_the_results": {"notes": ["Within 1.5 eV of the Fermi level the density of states, per eV and atom and averaged over about 0.1 eV, is highest (1.79) at +1.30 eV. Within 1.5 eV of the Fermi level it is lowest (0.16) at the lower end of that range.", "The remaining notes are on the crystal's structure and ground state.", "The magnetic order is undecided, since no order with opposed spins was tried."]}, "run_times": {"this_property": ["Our DFT code, r²SCAN+rVV10 single point with density of states, 2 runs (11 atoms, 100 k-points, 648-point k-mesh for the density of states, spin-polarised): 3.4 to 3.5 min each on 16 vCPUs (AMD EPYC).", "Of these, the runs added for the analysis of the shells (methods run: r²SCAN+rVV10) used 54 vCPU-minutes.", "Of these, the runs added for the analysis of the Fermi level (methods run: r²SCAN+rVV10) used 56 vCPU-minutes.", "A calculation may also rest on runs that weren't added for it."]}}